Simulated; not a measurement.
{"formula": "SrCuInS3", "space_group": "P2_1/m", "property": "point defect", "of": {"defect": "Sr on In's site"}, "method": {"name": "HSE06 supercell at one k-point, with the atoms held where r²SCAN left them after a search in PBEsol, and corrected for its size", "program": "VASP 6.6.1, with our DFT code for the band gap and the permittivities, and pydefect 0.10.1 for the correction"}, "notes": ["Charges from +1 to −1 were calculated, in a supercell of 48 atoms whose images lie 10.2 Å apart. There, at one mean-value k-point, away from Γ, VASP relaxed eight defect structures with PBEsol, and then, with r²SCAN, the best at each charge that the defect held. A relaxation stops, often at its first step in the second functional, once it is predicted to gain under 4 meV more in the first or 8 meV in the second, and that gain is counted. One that runs out of steps may have up to 50 meV left. The size correction (after Kumagai and Oba) uses a static permittivity of 12 to 21 by axis.", "Only the nearest neighbours are listed, so longer bonds may be left out.", "The remaining notes are on the crystal's structure and ground state.", "r²SCAN puts Cu's and Ag's filled d levels too high, so such a compound's gap is typically 0.6 to 1.1 eV too narrow, and can close."], "caution": "Some of these results are doubtful; see the notes after them.", "values": {"host_band_gap_eV": 1.67, "stable_charges": [0, -1], "transition_levels": [{"charges": "0/-1", "above_valence_band_eV": null, "below_conduction_band_eV": null}]}, "structure": {"cell": {"a": 8.117, "b": 3.914, "c": 8.478, "beta": 104.28}, "sites": [["Sr", "2e", 0.1881, 0.25, 0.2435], ["Cu", "2e", 0.0696, 0.25, 0.5795], ["In", "2e", 0.667, 0.25, 0.1561], ["S", "2e", 0.1117, 0.25, 0.8631], ["S", "2e", 0.56, 0.25, 0.8422], ["S", "2e", 0.7754, 0.25, 0.4702]], "relaxed_in": "r²SCAN", "starting_structure": "a calculated one from the Open Quantum Materials Database"}, "ground_state": {"method": "r²SCAN", "program": "our DFT code", "energy_above_hull_meV_per_atom": 48, "magnetic_order": "none"}, "notes_on_the_results": {"notes": ["VASP then ran HSE06 on two of the defect's structures and on the perfect cell, with the atoms held. Those are the states that were stable in r²SCAN or might become so, and the hybrid hasn't tested any other charge. The valence-band top is the perfect cell's highest level, moved by r²SCAN's step from its k-point to the true top, and the gap of 1.7 eV is HSE06's by our DFT code.", "A carrier is widely spread in the hybrid. In so small a cell its exchange with itself and the size correction then make its level too deep, so that isn't settled. In our tests such acceptors came out 0.15 to 0.35 eV deeper than measured.", "As the Fermi level rises through the gap, the defect's charge goes from 0 to −1. (0/−1) isn't settled, and came out 0.06 eV above the valence-band top and 1.61 eV below the conduction-band bottom. No positive state was found to be stable in the gap.", "Counting from the valence-band top, the study from r²SCAN's energies, in the same gap, has (0/−1) not settled.", "At a charge of −1, it has 6 S at 2.84 to 2.90 Å and 2 Cu at 3.24 Å, where In had 6 S at 2.59 to 2.69 Å and 2 Cu at 3.33 Å. At a charge of 0, with one unpaired electron and 75% of the atoms' spin on four Cu and four S, it has 6 S at 2.82 to 2.88 Å and 2 Cu at 3.24 Å, where In had 6 S at 2.59 to 2.69 Å and 2 Cu at 3.33 Å.", "At a charge of 0 a carrier has a wide orbital, which in so small a cell gains up to 0.13 eV too much by exchange with itself, so it may be bound that much less. At a charge of 0 the structure wasn't relaxed in the hybrid, and may spread the hole too far in so polar a crystal, so its level may be deeper."], "on_the_method": {"known_error": "This sort of defect wasn't checked systematically, but donors' levels deeper than 0.1 eV were 0.3 eV from measured ones on average, and anion vacancies' 0.5 eV."}}, "run_times": {"this_property": ["Our DFT code, r²SCAN single point (12 atoms, 36 k-points): 11 s on 4 vCPUs (Intel Xeon).", "Our DFT code, HSE06 single point with band energies (12 atoms, 70 k-points, bands at 1 k-point): 97 s on 16 vCPUs (AMD EPYC).", "Our DFT code, r²SCAN single point with band energies (12 atoms, 72 k-points, bands at 4 k-points): 20 s on 4 vCPUs (Intel Xeon).", "Our DFT code, r²SCAN DFPT Γ-point phonons, permittivity and Born charges with their ground state (12 atoms, 80 k-points, further k-points of its own for the field's response): 91 s on 16 vCPUs (Intel Xeon).", "pydefect, finite-size charge corrections, 12 runs: 2 to 3 s each on 4 vCPUs, summing to 27 s.", "Its runs, timed or not, include those on the perfect crystal, and the semilocal search for the defect's structures."]}}